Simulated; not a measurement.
{"formula": "Mg4InSn", "space_group": "P4/mmm", "property": "relaxed structure and formation energy", "method": {"name": "r²SCAN", "program": "dft", "known_error": "On alloys and other crystals with few anions or none in our tests, it missed measured formation enthalpies by 0.05 eV per atom and volumes by 1.5% on average. Its competing phases and elements may have used any of our builds. Put on one zero, their energies agreed within 0.13 meV per atom in nine of ten, but about one magnetic run in fifty ended in another state."}, "notes": ["A learned potential took the relaxation's first steps, and DFT finished it. No distortion of lower symmetry was looked for, except any that an order of spins or orbitals brings, so the crystal may be unstable against one.", "The values with spin–orbit coupling rest on a further run, with no atom moved. All the others leave it out.", "The hull is built from a list of measured and predicted phases of these elements, in the same method. Most of those were relaxed by a learned potential and then loosely by DFT, which in a few left the potential's cell as it was.", "The states at the Fermi level are averaged over about 0.1 eV.", "The formation energy is relative to hcp Mg, tetragonal In and grey Sn.", "Our list of phases has no other structure of this formula, so none was compared.", "r²SCAN puts grey tin, the reference for Sn, about 0.1 eV per atom too far below white tin, the metal (against the real difference in Mehl et al., arXiv:2010.07168). So a metal's formation energy can be about 0.1 eV too high for each Sn atom, as our fit to measured intermetallics also finds, with a wide scatter. That changes its energy above the hull only where elemental Sn is a competing phase."], "values": {"formation_energy_eV_per_atom": -0.157, "energy_above_hull_meV_per_atom": 38, "cohesive_energy_eV_per_atom": 2.24, "band_gap_eV": 0.0, "states_at_fermi_level_per_eV_per_atom": 0.28, "unenhanced_sommerfeld_coefficient_mJ_per_K2_per_mol_of_atoms": 0.66, "density_g_per_cm3": 3.53, "volume_Å3_per_atom": 25.91, "magnetic_order": "none", "formation_energy_with_spin_orbit_eV_per_atom": -0.16, "band_gap_with_spin_orbit_eV": 0.0, "states_at_fermi_level_with_spin_orbit_per_eV_per_atom": 0.27, "dimensions_of_bonding": 3, "is_polar": false, "nearest_neighbours_Å": {"Mg–In": 2.93, "Mg–Sn": 2.94}, "neighbours": {"Mg": "2 In at 2.93 Å, 2 Sn at 2.94 Å and 6 Mg (4 at 3.35, 1 at 3.45 and 1 at 3.46 Å)", "In": "8 Mg at 2.93 Å [cube]", "Sn": "8 Mg at 2.94 Å [cube]"}, "lowest_mixture_of_other_formulas": [{"formula": "Mg2In", "space_group": "P-62m", "share_of_atoms": 0.5, "formation_energy_eV_per_atom": -0.13, "structure_is_from": "the Materials Project"}, {"formula": "Mg2Sn", "space_group": "Fm-3m", "share_of_atoms": 0.5, "formation_energy_eV_per_atom": -0.26, "structure_is_from": "the Materials Project"}], "energy_above_that_mixture_meV_per_atom": 38}, "structure": {"cell": {"a": 4.742, "c": 6.913}, "sites": [["Mg", "4i", 0, 0.5, 0.2496], ["In", "1a", 0, 0, 0], ["Sn", "1d", 0.5, 0.5, 0.5]], "relaxed_in": "r²SCAN", "before_relaxation": {"source": "a calculated one from the Alexandria database", "space_group": "P4/mmm", "cell": {"a": 4.79, "c": 6.914}, "sites": [["Mg", "4i", 0, 0.5, 0.248], ["In", "1a", 0, 0, 0], ["Sn", "1d", 0.5, 0.5, 0.5]]}}, "notes_on_the_results": {"notes": ["No lower state came from starting with parallel or opposed spins."]}, "run_times": {"relaxation_and_ground_state": ["The learned potential PET-MAD, first guess at the structure, which DFT may not use (6 atoms): 8 s on 4 vCPUs (Intel Xeon).", "r²SCAN single point, 10 runs: from 5 s (6 atoms, 216 k-points, light settings) to 12 s (12 atoms, 108 k-points, spin-polarised, light settings) on 4 vCPUs (AMD EPYC), summing to 86 s.", "r²SCAN relaxation (6 atoms, 256 k-points, 5 steps): 9 s on 4 vCPUs (AMD EPYC).", "r²SCAN relaxation (6 atoms, 576 k-points, 5 steps): 11 s on 16 vCPUs (AMD EPYC).", "r²SCAN single point with band energies (6 atoms, 294 k-points, bands at 157 k-points): 10 s on 4 vCPUs (AMD EPYC).", "r²SCAN single point with density of states (6 atoms, 108 k-points, 864-point k-mesh for the density of states): 7 s on 4 vCPUs (AMD EPYC).", "r²SCAN+SOC single point with density of states (6 atoms, 108 k-points, 864-point k-mesh for the density of states): 11 s on 16 vCPUs (AMD EPYC).", "Together these used 14 vCPU-minutes."]}}